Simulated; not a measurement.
{"series": "on hydroxylated hexagonal La₂O₃(0001), with 10.0 OH per nm²: ZrL₄ binds at O–H and loses L as HL", "what_changes": "the ligand L", "about": "These values are gathered from the members' own records, and the series may have further members that aren't given here. A pair of members is compared in the methods that have both. The methods disagree on it if two put it in opposite orders, each by more than any stated margin, and it's otherwise too close to tell if one is within that margin. Signs are counted likewise. A percentage is null where the mean size is within the margin. Agreement between methods doesn't show that they're right.", "quantities": [{"quantity": "the barrier from the lowest earlier minimum on the surface to the saddle, in eV", "methods_and_checks": ["Plane-wave PAW DFT on slabs in the DFT code, with no zero-point terms. A learned potential proposed the structures, r²SCAN+rVV10 converged them, and any other method is a single point on those. This sort of step missed our check against measurements. Against 4 measured apparent activation energies, of silanes with silica's OH and of water with Al–CH₃, with zero-point terms added, r²SCAN+rVV10 was off by 0.27 eV on average (31% of their mean size), and too low in 2. On the same structures the error was 0.26 eV (30%) in HSE06-D3(BJ), 0.28 eV (33%) in rev-vdW-DF2, 0.48 eV (56%) in RPBE. Of 5 differences over 0.3 eV between those cases, r²SCAN+rVV10 had the right sign in 3, and was off by 0.45 eV (55%) on average. One reference was measured in supercritical CO₂, and one is our slope through two measured rates. No barrier of a metal precursor, or on a nitride, was checked. As a rough test of energies, one molecule's ligand exchanges in r²SCAN+rVV10 released this share of a whole cycle's measured heat, which includes the film's condensation: 72% for Al₂O₃. RPBE has no dispersion term, so can put a state that dispersion binds, as it does a large adsorbed molecule, far too high. The methods' agreement is therefore also counted without it."], "members": [{"member": "Cl", "note": "Its own record lists a doubt. Its barrier is out of a deeper well, in which a ligand has passed to the surface. ", "r²SCAN+rVV10": 0.92, "HSE06-D3(BJ)": 0.99, "rev-vdW-DF2": 0.85, "RPBE": 0.84, "ωB97M-V": 0.9}, {"member": "NEtMe", "note": "Its own record lists a doubt.", "r²SCAN+rVV10": 0.21, "HSE06-D3(BJ)": 0.21, "rev-vdW-DF2": 0.19, "RPBE": 0.38, "ωB97M-V": 0.34}, {"member": "NMe₂", "note": "Its own record lists a doubt. Its largest rise ends at a product far above its lowest.", "r²SCAN+rVV10": 0.07, "HSE06-D3(BJ)": 0.08, "rev-vdW-DF2": 0.02, "RPBE": -0.04, "ωB97M-V": 0.15}], "agreement": {"margin": 0.03, "all methods but RPBE": {"on_each_member's_sign": {"agree": 2, "disagree": 0, "too_close_to_tell": 1}, "on_each_pair's_order": {"agree": 3, "disagree": 0}}, "all methods": {"on_each_member's_sign": {"agree": 2, "disagree": 1}, "on_each_pair's_order": {"agree": 3, "disagree": 0}}, "HSE06-D3(BJ) against r²SCAN+rVV10": {"on_each_member's_sign": {"agree": 3, "disagree": 0}, "on_each_pair's_order": {"agree": 3, "disagree": 0}, "mean_difference": 0.0267, "mean_absolute_difference_as_percent_of_the_mean_size": 6.7, "mean_absolute_difference_in_changes_between_members_as_percent_of_their_mean_size": 8.2}, "rev-vdW-DF2 against r²SCAN+rVV10": {"on_each_member's_sign": {"agree": 2, "disagree": 0, "too_close_to_tell": 1}, "on_each_pair's_order": {"agree": 3, "disagree": 0}, "mean_difference": -0.0467, "mean_absolute_difference_as_percent_of_the_mean_size": 11.7, "mean_absolute_difference_in_changes_between_members_as_percent_of_their_mean_size": 5.9}, "ωB97M-V against r²SCAN+rVV10": {"on_each_member's_sign": {"agree": 3, "disagree": 0}, "on_each_pair's_order": {"agree": 3, "disagree": 0}, "mean_difference": 0.0633, "mean_absolute_difference_as_percent_of_the_mean_size": 19.2, "mean_absolute_difference_in_changes_between_members_as_percent_of_their_mean_size": 17.6}, "RPBE against r²SCAN+rVV10": {"on_each_member's_sign": {"agree": 2, "disagree": 1}, "on_each_pair's_order": {"agree": 3, "disagree": 0}, "mean_difference": -0.00667, "mean_absolute_difference_as_percent_of_the_mean_size": 30.0, "mean_absolute_difference_in_changes_between_members_as_percent_of_their_mean_size": 32.9}}}, {"quantity": "the largest rise on the whole way from the reactants to the products, any desorption included, in eV", "methods_and_checks": ["Plane-wave PAW DFT on slabs in the DFT code, with no zero-point terms. A learned potential proposed the structures, r²SCAN+rVV10 converged them, and any other method is a single point on those. This sort of step missed our check against measurements. Against 4 measured apparent activation energies, of silanes with silica's OH and of water with Al–CH₃, with zero-point terms added, r²SCAN+rVV10 was off by 0.27 eV on average (31% of their mean size), and too low in 2. On the same structures the error was 0.26 eV (30%) in HSE06-D3(BJ), 0.28 eV (33%) in rev-vdW-DF2, 0.48 eV (56%) in RPBE. Of 5 differences over 0.3 eV between those cases, r²SCAN+rVV10 had the right sign in 3, and was off by 0.45 eV (55%) on average. One reference was measured in supercritical CO₂, and one is our slope through two measured rates. No barrier of a metal precursor, or on a nitride, was checked. As a rough test of energies, one molecule's ligand exchanges in r²SCAN+rVV10 released this share of a whole cycle's measured heat, which includes the film's condensation: 72% for Al₂O₃. RPBE has no dispersion term, so can put a state that dispersion binds, as it does a large adsorbed molecule, far too high. The methods' agreement is therefore also counted without it."], "members": [{"member": "Cl", "note": "Its own record lists a doubt. Its barrier is out of a deeper well, in which a ligand has passed to the surface. ", "r²SCAN+rVV10": 1.46, "HSE06-D3(BJ)": 1.56, "rev-vdW-DF2": 1.3, "RPBE": 0.84, "ωB97M-V": 1.4}, {"member": "NEtMe", "note": "Its own record lists a doubt.", "r²SCAN+rVV10": 0.21, "HSE06-D3(BJ)": 0.21, "rev-vdW-DF2": 0.19, "RPBE": 1.58, "ωB97M-V": 0.34}, {"member": "NMe₂", "note": "Its own record says why its value may be off, so it's left out here."}], "agreement": {"margin": 0.03, "all methods but RPBE": {"on_each_member's_sign": {"agree": 2, "disagree": 0}, "on_each_pair's_order": {"agree": 1, "disagree": 0}}, "all methods": {"on_each_member's_sign": {"agree": 2, "disagree": 0}, "on_each_pair's_order": {"agree": 0, "disagree": 1}}, "HSE06-D3(BJ) against r²SCAN+rVV10": {"on_each_member's_sign": {"agree": 2, "disagree": 0}, "on_each_pair's_order": {"agree": 1, "disagree": 0}, "mean_difference": 0.05, "mean_absolute_difference_as_percent_of_the_mean_size": 6.0, "mean_absolute_difference_in_changes_between_members_as_percent_of_their_mean_size": 8.0}, "rev-vdW-DF2 against r²SCAN+rVV10": {"on_each_member's_sign": {"agree": 2, "disagree": 0}, "on_each_pair's_order": {"agree": 1, "disagree": 0}, "mean_difference": -0.09, "mean_absolute_difference_as_percent_of_the_mean_size": 10.8, "mean_absolute_difference_in_changes_between_members_as_percent_of_their_mean_size": 11.2}, "ωB97M-V against r²SCAN+rVV10": {"on_each_member's_sign": {"agree": 2, "disagree": 0}, "on_each_pair's_order": {"agree": 1, "disagree": 0}, "mean_difference": 0.035, "mean_absolute_difference_as_percent_of_the_mean_size": 11.4, "mean_absolute_difference_in_changes_between_members_as_percent_of_their_mean_size": 15.2}, "RPBE against r²SCAN+rVV10": {"on_each_member's_sign": {"agree": 2, "disagree": 0}, "on_each_pair's_order": {"agree": 0, "disagree": 1}, "mean_difference": 0.375, "mean_absolute_difference_as_percent_of_the_mean_size": 119.2, "mean_absolute_difference_in_changes_between_members_as_percent_of_their_mean_size": 159.2}}}, {"quantity": "the saddle's energy from the gas, in eV", "methods_and_checks": ["Plane-wave PAW DFT on slabs in the DFT code, with no zero-point terms. A learned potential proposed the structures, r²SCAN+rVV10 converged them, and any other method is a single point on those. This sort of step missed our check against measurements. Against 4 measured apparent activation energies, of silanes with silica's OH and of water with Al–CH₃, with zero-point terms added, r²SCAN+rVV10 was off by 0.27 eV on average (31% of their mean size), and too low in 2. On the same structures the error was 0.26 eV (30%) in HSE06-D3(BJ), 0.28 eV (33%) in rev-vdW-DF2, 0.48 eV (56%) in RPBE. Of 5 differences over 0.3 eV between those cases, r²SCAN+rVV10 had the right sign in 3, and was off by 0.45 eV (55%) on average. One reference was measured in supercritical CO₂, and one is our slope through two measured rates. No barrier of a metal precursor, or on a nitride, was checked. As a rough test of energies, one molecule's ligand exchanges in r²SCAN+rVV10 released this share of a whole cycle's measured heat, which includes the film's condensation: 72% for Al₂O₃. RPBE has no dispersion term, so can put a state that dispersion binds, as it does a large adsorbed molecule, far too high. The methods' agreement is therefore also counted without it."], "members": [{"member": "Cl", "note": "Its own record lists a doubt. Its barrier is out of a deeper well, in which a ligand has passed to the surface. ", "r²SCAN+rVV10": -3.07, "HSE06-D3(BJ)": -3.46, "rev-vdW-DF2": -2.67, "RPBE": -1.12, "ωB97M-V": -3.25}, {"member": "NEtMe", "note": "Its own record lists a doubt.", "r²SCAN+rVV10": -1.77, "HSE06-D3(BJ)": -2.0, "rev-vdW-DF2": -1.34, "RPBE": 1.58, "ωB97M-V": -1.73}, {"member": "NMe₂", "note": "Its own record lists a doubt. Its largest rise ends at a product far above its lowest.", "r²SCAN+rVV10": -2.1, "HSE06-D3(BJ)": -2.27, "rev-vdW-DF2": -1.7, "RPBE": 0.71, "ωB97M-V": -2.06}], "agreement": {"margin": 0.03, "all methods but RPBE": {"on_each_member's_sign": {"agree": 3, "disagree": 0}, "on_each_pair's_order": {"agree": 3, "disagree": 0}}, "all methods": {"on_each_member's_sign": {"agree": 1, "disagree": 2}, "on_each_pair's_order": {"agree": 3, "disagree": 0}}, "HSE06-D3(BJ) against r²SCAN+rVV10": {"on_each_member's_sign": {"agree": 3, "disagree": 0}, "on_each_pair's_order": {"agree": 3, "disagree": 0}, "mean_difference": -0.263, "mean_absolute_difference_as_percent_of_the_mean_size": 11.4, "mean_absolute_difference_in_changes_between_members_as_percent_of_their_mean_size": 16.9}, "rev-vdW-DF2 against r²SCAN+rVV10": {"on_each_member's_sign": {"agree": 3, "disagree": 0}, "on_each_pair's_order": {"agree": 3, "disagree": 0}, "mean_difference": 0.41, "mean_absolute_difference_as_percent_of_the_mean_size": 17.7, "mean_absolute_difference_in_changes_between_members_as_percent_of_their_mean_size": 2.3}, "ωB97M-V against r²SCAN+rVV10": {"on_each_member's_sign": {"agree": 3, "disagree": 0}, "on_each_pair's_order": {"agree": 3, "disagree": 0}, "mean_difference": -0.0333, "mean_absolute_difference_as_percent_of_the_mean_size": 3.7, "mean_absolute_difference_in_changes_between_members_as_percent_of_their_mean_size": 16.9}, "RPBE against r²SCAN+rVV10": {"on_each_member's_sign": {"agree": 1, "disagree": 2}, "on_each_pair's_order": {"agree": 3, "disagree": 0}, "mean_difference": 2.7, "mean_absolute_difference_as_percent_of_the_mean_size": 116.9, "mean_absolute_difference_in_changes_between_members_as_percent_of_their_mean_size": 107.7}}}, {"quantity": "the adsorption energy, in eV", "methods_and_checks": ["Plane-wave PAW DFT on slabs in the DFT code, with no zero-point terms. A learned potential proposed the structures, r²SCAN+rVV10 converged them, and any other method is a single point on those. This sort of step missed our check against measurements. Against 4 measured apparent activation energies, of silanes with silica's OH and of water with Al–CH₃, with zero-point terms added, r²SCAN+rVV10 was off by 0.27 eV on average (31% of their mean size), and too low in 2. On the same structures the error was 0.26 eV (30%) in HSE06-D3(BJ), 0.28 eV (33%) in rev-vdW-DF2, 0.48 eV (56%) in RPBE. Of 5 differences over 0.3 eV between those cases, r²SCAN+rVV10 had the right sign in 3, and was off by 0.45 eV (55%) on average. One reference was measured in supercritical CO₂, and one is our slope through two measured rates. No barrier of a metal precursor, or on a nitride, was checked. As a rough test of energies, one molecule's ligand exchanges in r²SCAN+rVV10 released this share of a whole cycle's measured heat, which includes the film's condensation: 72% for Al₂O₃. RPBE has no dispersion term, so can put a state that dispersion binds, as it does a large adsorbed molecule, far too high. The methods' agreement is therefore also counted without it."], "members": [{"member": "Cl", "note": "Its own record lists a doubt. In its adsorbed state a bond of the surface's own has already changed. Its barrier is out of a deeper well, in which a ligand has passed to the surface. ", "r²SCAN+rVV10": -3.68, "HSE06-D3(BJ)": -4.04, "rev-vdW-DF2": -3.22, "RPBE": -1.79, "ωB97M-V": -3.92}, {"member": "NEtMe", "note": "Its own record lists a doubt.", "r²SCAN+rVV10": -1.98, "HSE06-D3(BJ)": -2.2, "rev-vdW-DF2": -1.54, "RPBE": 1.2, "ωB97M-V": -2.07}, {"member": "NMe₂", "note": "Its own record lists a doubt. Its largest rise ends at a product far above its lowest.", "r²SCAN+rVV10": -2.16, "HSE06-D3(BJ)": -2.35, "rev-vdW-DF2": -1.72, "RPBE": 0.75, "ωB97M-V": -2.21}], "agreement": {"margin": 0.03, "all methods but RPBE": {"on_each_member's_sign": {"agree": 3, "disagree": 0}, "on_each_pair's_order": {"agree": 3, "disagree": 0}}, "all methods": {"on_each_member's_sign": {"agree": 1, "disagree": 2}, "on_each_pair's_order": {"agree": 3, "disagree": 0}}, "HSE06-D3(BJ) against r²SCAN+rVV10": {"on_each_member's_sign": {"agree": 3, "disagree": 0}, "on_each_pair's_order": {"agree": 3, "disagree": 0}, "mean_difference": -0.257, "mean_absolute_difference_as_percent_of_the_mean_size": 9.8, "mean_absolute_difference_in_changes_between_members_as_percent_of_their_mean_size": 10.0}, "rev-vdW-DF2 against r²SCAN+rVV10": {"on_each_member's_sign": {"agree": 3, "disagree": 0}, "on_each_pair's_order": {"agree": 3, "disagree": 0}, "mean_difference": 0.447, "mean_absolute_difference_as_percent_of_the_mean_size": 17.1, "mean_absolute_difference_in_changes_between_members_as_percent_of_their_mean_size": 1.2}, "ωB97M-V against r²SCAN+rVV10": {"on_each_member's_sign": {"agree": 3, "disagree": 0}, "on_each_pair's_order": {"agree": 3, "disagree": 0}, "mean_difference": -0.127, "mean_absolute_difference_as_percent_of_the_mean_size": 4.9, "mean_absolute_difference_in_changes_between_members_as_percent_of_their_mean_size": 11.2}, "RPBE against r²SCAN+rVV10": {"on_each_member's_sign": {"agree": 1, "disagree": 2}, "on_each_pair's_order": {"agree": 3, "disagree": 0}, "mean_difference": 2.66, "mean_absolute_difference_as_percent_of_the_mean_size": 102.0, "mean_absolute_difference_in_changes_between_members_as_percent_of_their_mean_size": 75.9}}}, {"quantity": "the reaction energy, in eV", "methods_and_checks": ["Plane-wave PAW DFT on slabs in the DFT code, with no zero-point terms. A learned potential proposed the structures, r²SCAN+rVV10 converged them, and any other method is a single point on those. This sort of step missed our check against measurements. Against 4 measured apparent activation energies, of silanes with silica's OH and of water with Al–CH₃, with zero-point terms added, r²SCAN+rVV10 was off by 0.27 eV on average (31% of their mean size), and too low in 2. On the same structures the error was 0.26 eV (30%) in HSE06-D3(BJ), 0.28 eV (33%) in rev-vdW-DF2, 0.48 eV (56%) in RPBE. Of 5 differences over 0.3 eV between those cases, r²SCAN+rVV10 had the right sign in 3, and was off by 0.45 eV (55%) on average. One reference was measured in supercritical CO₂, and one is our slope through two measured rates. No barrier of a metal precursor, or on a nitride, was checked. As a rough test of energies, one molecule's ligand exchanges in r²SCAN+rVV10 released this share of a whole cycle's measured heat, which includes the film's condensation: 72% for Al₂O₃. RPBE has no dispersion term, so can put a state that dispersion binds, as it does a large adsorbed molecule, far too high. The methods' agreement is therefore also counted without it."], "members": [{"member": "Cl", "note": "Its own record lists a doubt. Its barrier is out of a deeper well, in which a ligand has passed to the surface. ", "r²SCAN+rVV10": -2.73, "HSE06-D3(BJ)": -3.08, "rev-vdW-DF2": -2.41, "RPBE": -1.28, "ωB97M-V": -2.88}, {"member": "NEtMe", "note": "Its own record lists a doubt.", "r²SCAN+rVV10": -2.48, "HSE06-D3(BJ)": -2.83, "rev-vdW-DF2": -2.2, "RPBE": -0.78, "ωB97M-V": -2.57}, {"member": "NMe₂", "note": "Its own record lists a doubt. Its largest rise ends at a product far above its lowest.", "r²SCAN+rVV10": -2.39, "HSE06-D3(BJ)": -2.62, "rev-vdW-DF2": -2.02, "RPBE": -0.54, "ωB97M-V": -2.52}], "agreement": {"margin": 0.03, "all methods but RPBE": {"on_each_member's_sign": {"agree": 3, "disagree": 0}, "on_each_pair's_order": {"agree": 3, "disagree": 0}}, "all methods": {"on_each_member's_sign": {"agree": 3, "disagree": 0}, "on_each_pair's_order": {"agree": 3, "disagree": 0}}, "HSE06-D3(BJ) against r²SCAN+rVV10": {"on_each_member's_sign": {"agree": 3, "disagree": 0}, "on_each_pair's_order": {"agree": 3, "disagree": 0}, "mean_difference": -0.31, "mean_absolute_difference_as_percent_of_the_mean_size": 12.2, "mean_absolute_difference_in_changes_between_members_as_percent_of_their_mean_size": 35.3}, "rev-vdW-DF2 against r²SCAN+rVV10": {"on_each_member's_sign": {"agree": 3, "disagree": 0}, "on_each_pair's_order": {"agree": 3, "disagree": 0}, "mean_difference": 0.323, "mean_absolute_difference_as_percent_of_the_mean_size": 12.8, "mean_absolute_difference_in_changes_between_members_as_percent_of_their_mean_size": 26.5}, "ωB97M-V against r²SCAN+rVV10": {"on_each_member's_sign": {"agree": 3, "disagree": 0}, "on_each_pair's_order": {"agree": 3, "disagree": 0}, "mean_difference": -0.123, "mean_absolute_difference_as_percent_of_the_mean_size": 4.9, "mean_absolute_difference_in_changes_between_members_as_percent_of_their_mean_size": 17.6}, "RPBE against r²SCAN+rVV10": {"on_each_member's_sign": {"agree": 3, "disagree": 0}, "on_each_pair's_order": {"agree": 3, "disagree": 0}, "mean_difference": 1.67, "mean_absolute_difference_as_percent_of_the_mean_size": 65.8, "mean_absolute_difference_in_changes_between_members_as_percent_of_their_mean_size": 117.6}}}]}